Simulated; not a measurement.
{"formula": "Ba5In", "space_group": "P4/mmm", "property": "Bader charges", "method": {"name": "r²SCAN, with Bader's analysis of the density", "program": "our DFT code", "known_error": "In our tests on over 100 crystals, our DFT code's and VASP's mean charges of an element differed by 0.01 e in the median, and by about 0.3 e at most, in perchlorates, where our DFT code's match a calculation with all the electrons."}, "notes": ["Sites are numbered by element in the order of the structure's list, and are given only where an element's atoms differ by 0.05 e or more.", "A Bader charge is not an oxidation state: in a salt it's usually smaller, and in an alloy it also counts how the atoms share the space.", "Our own script averages the atoms' charges, and gives any maximum of the density on a bond between two like atoms of a non-metal or metalloid to those atoms.", "Electrons between the atoms, as in an electride, count as an atom's unless the density has a maximum there."], "caution": "The crystal's structure or ground state is in some doubt; see the notes after the results.", "values": {"mean_charges_e": {"Ba": 0.34, "In": -1.62}, "charges_of_unlike_sites_e": {"Ba1": 0.01, "Ba2": 0.88, "Ba3": -0.03}, "mean_basin_volumes_Å3": {"Ba": 57.9, "In": 55.9}, "electrons_outside_the_atoms_per_formula_unit": 0.1}, "structure": {"cell": {"a": 4.276, "c": 19.04}, "sites": [["Ba", "1a", 0, 0, 0], ["Ba", "2g", 0, 0, 0.3924], ["Ba", "2h", 0.5, 0.5, 0.193], ["In", "1d", 0.5, 0.5, 0.5]], "relaxed_in": "r²SCAN", "starting_structure": "a calculated one from the Alexandria database"}, "ground_state": {"method": "r²SCAN", "program": "our DFT code", "energy_above_hull_meV_per_atom": 24, "magnetic_order": "antiferromagnetic"}, "notes_on_the_results": {"notes": ["The density has maxima away from the nuclei, whose 0.10 electrons per formula unit belong to no atom.", "The remaining notes are on the crystal's structure and ground state.", "DFT often gives a metal weak moments that the real one lacks, so this one's may not be real."]}, "run_times": {"this_property": ["Our DFT code, r²SCAN single point with Bader charges (12 atoms, 128 k-points, spin-polarised): 33 s on 16 vCPUs (AMD EPYC)."]}}